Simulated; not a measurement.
{"formula": "Ca2Cu4AgGe3", "space_group": "P-4m2", "property": "plasma frequency and Fermi velocity", "method": {"name": "r²SCAN", "program": "The DFT code and BoltzTraP2 26.3.1", "known_error": "In our tests on 28 metals, its plasma frequencies missed the measured ones by 13% in the median and were mostly too high, most of all in the magnets Fe and FeSn, at 1.7 and 2.6 times the measured."}, "notes": ["BoltzTraP2 interpolated the bands from 720 irreducible k-points. The sums over the Fermi surface are at 300 K, without spin–orbit coupling. The plasma frequency is Drude's, unscreened. All electrons are taken to have one mean free path λ, which isn't calculated. Correlations that make electrons heavier are left out."], "values": {"plasma_frequency_eV": 4.94, "rms_fermi_velocity_1e5_m_per_s": 6.73, "resistivity_times_mean_free_path_1e-16_ohm_m2": 14.2, "lowest_plasma_frequency_eV": 3.88, "highest_plasma_frequency_eV": 5.4, "resistivity_times_mean_free_path_along_best_axis_1e-16_ohm_m2": 12.0, "resistivity_times_mean_free_path_along_worst_axis_1e-16_ohm_m2": 23.0}, "structure": {"cell": {"a": 4.169, "c": 10.124}, "sites": [["Ca", "2g", 0, 0.5, 0.2415], ["Cu", "1a", 0, 0, 0], ["Cu", "1b", 0.5, 0.5, 0], ["Cu", "2g", 0, 0.5, 0.639], ["Ag", "1c", 0.5, 0.5, 0.5], ["Ge", "1d", 0, 0, 0.5], ["Ge", "2g", 0, 0.5, 0.8718]], "relaxed_in": "r²SCAN", "starting_structure": "a calculated one from the Alexandria database"}, "ground_state": {"method": "r²SCAN", "program": "dft", "energy_above_hull_meV_per_atom": 52, "magnetic_order": "none"}, "notes_on_the_results": {"notes": ["The plasma frequency is 5.40 eV in the ab plane and 3.88 along c, with a root mean square of 4.94. On their own k-mesh, these sums have 0.36 states per eV and atom at the Fermi level.", "The resistivity times λ is 12.0 × 10⁻¹⁶ Ω m² in the ab plane and 23.0 along c, with a harmonic mean of 14.2."]}, "run_times": {"this_property": ["r²SCAN single point with band energies (10 atoms, 256 k-points, bands at 50 k-points): 34 s on 4 vCPUs (AMD EPYC).", "r²SCAN single point with band energies, 6 runs (10 atoms, 256 k-points): from 15 s (bands at 126 k-points) to 34 s (bands at 720 k-points) on 16 vCPUs (AMD EPYC), summing to 2.8 min.", "BoltzTraP2, band interpolation and Boltzmann transport, 4 runs (10 atoms, 7 bands): from 8 s (50 irreducible k-points) to 10 s (720 irreducible k-points) on 4 vCPUs (Intel Xeon), summing to 34 s.", "Together these used 49 vCPU-minutes."]}}